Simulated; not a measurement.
{"material": "amorphous SiO₂/largely crystalline HfO₂ with an oxide layer of 50% Lu and 50% Sc", "family": "dipole layers between amorphous silica and largely crystalline hafnia", "design": {"dopant": "Sc", "codopant": "Lu", "share": 50}, "added_cations_1e14_per_cm2": {"Lu": 3.63, "Sc": 3.63}, "method": "Learned potentials made this structure. NEP89 quenched the two films, and PET-MAD relaxed them, and then, with every mass set to 25 u, melted the middle of the stack at 5000 K, held it at 3200 K for 4.5 ps, cooled it to 1400 K in 9 ps and then to 100 K, and relaxed it. r²SCAN at 500 eV (PAW, Γ point, dipole correction) then relaxed it for up to 12 steps, towards 0.12 eV/Å. Atoms tagged 0 stayed where the potentials put them, and those tagged 2 moved as one body. The undoped stacks' and crystalline oxides' values were calculated beforehand in the DFT code, with the same PAW files. A threshold shift is the vacuum step of a blank, which is the same stack with a layer of HfO₂, less this stack's.", "check_against_measurements": "This method missed its check: for six elements, differences between mean shifts were 0.32 V off, where 0.25 was allowed and predicting no change gives 0.44. That supports a large change's direction, and not its size. The other quantities are unchecked. No measured shift was compared for Lu. Measured with Sc alone, in other stacks: −0.05 V for a whole film of its oxide, with fixed charge taken out (Adachi et al., ECS Transactions 11(4), 157, 2007).", "limits": "There is no silicon channel, gate metal or fixed charge, and the layer was put at the interface by hand. The potentials have no explicit long-range electrostatics. PET-MAD's energies favour large dipoles more than r²SCAN's do, so it probably exaggerates differences between layers. The slab's free faces can set its gap. The melt's height is fixed by an assumed volume for each oxide, which the added thickness mostly repeats.", "note": "This is one small glass. Its step scatters from glass to glass by 0.6 to 1.2 V, depending on the layer, so only the mean of many is a prediction. A state's shares are as the DFT code divides it among the atoms, and another division would give other shares.", "zero_of_the_shifts": "The blank only adds HfO₂ to HfO₂, which should shift nothing, yet its vacuum step lies 0.26 ± 0.05 V from that of the stack with no layer, for an unknown cause. So the zero of these shifts is unsure by about that much, and those from the blank were mostly more negative than the measured ones. This layer's mean shift is negative from the blank and positive from the stack with no layer, so the calculation doesn't show which way it moves a threshold.", "threshold_shift_of_all_cells_V": {"mean": -0.151, "standard_error": 0.079, "cells": 128, "mean_from_the_stack_with_no_layer": 0.113}, "r2SCAN": {"vacuum_step_hafnia_less_silica_eV": -1.667, "slab_gap_eV": 3.951, "highest_filled_state_shares": {"O": 0.91, "Si": 0.01, "Hf": 0.01, "Lu": 0.05, "Sc": 0.02}, "lowest_empty_state_shares": {"O": 0.39, "Si": 0.0, "Hf": 0.61, "Lu": 0.0, "Sc": 0.0}, "threshold_shift_V": -0.187, "largest_force_left_eV_per_angstrom": 0.068, "dopants": {"Lu": {"effective_coordination_number": 5.52, "oxygen_bond_angstrom": 2.205, "share_of_its_oxygens_on_Si": 0.43, "share_of_its_oxygens_on_Hf": 0.48}, "Sc": {"effective_coordination_number": 4.76, "oxygen_bond_angstrom": 2.087, "share_of_its_oxygens_on_Si": 0.33, "share_of_its_oxygens_on_Hf": 0.5}}, "Si_O_Si_bridges": 42, "oxygens_on_one_Si": 12, "O_O_bonds": 0}, "structure_from_the_learned_potentials": {"cell_angstrom": [10.5, 10.5, 29.0], "elements": "O O O O O O O O O O Si O O Si O Si O Si Si Si O O Si O Si Si O O O O O O O O O Si Si Si Si O O O O Si Si Si Si O O O O O O Si O Si Si Si O Si Si O O O Si O O O O O O O Hf O O Hf O O O Hf Hf O Hf O Hf Hf Hf Hf O Hf O O Hf O O O Hf Hf Hf O O O O O O O O O O O O Hf Hf O Hf Hf O O O Hf O O Hf O O O O O Hf O O O O O O Hf O O Hf O O O O Hf O Lu Sc Lu O O O O O O O Sc Lu Sc Lu O O O O Sc", "tags": "00000010100110011001011100111000000101111111001101010010101110101011111111121122221111221121212211222221111222121122121111112121212212212211222211111111111111111111", "positions_angstrom": [[5.554, 1.892, 6.37], [6.562, 4.452, 5.862], [10.26, 9.547, 7.808], [0.335, 1.472, 8.926], [4.855, 10.169, 7.735], [3.696, 0.195, 5.394], [7.413, 3.135, 12.369], [0.95, 10.071, 5.481], [8.843, 0.68, 12.272], [6.982, 8.707, 7.836], [5.445, 3.518, 6.664], [3.86, 6.425, 13.726], [6.242, 0.894, 11.799], [2.313, 3.588, 6.298], [0.058, 5.784, 8.073], [4.313, 6.478, 9.763], [0.879, 4.466, 13.693], [0.138, 5.9, 6.459], [1.889, 1.726, 8.53], [5.091, 6.531, 12.692], [4.656, 7.613, 8.64], [2.743, 5.916, 9.399], [1.268, 4.1, 15.25], [7.835, 4.392, 10.297], [2.177, 0.62, 5.854], [10.296, 10.442, 9.136], [5.032, 2.93, 16.243], [3.246, 1.334, 12.539], [7.297, 9.127, 11.863], [8.821, 9.131, 5.777], [3.919, 3.954, 6.207], [5.776, 3.847, 8.254], [0.394, 7.495, 6.109], [2.238, 0.575, 7.463], [6.264, 9.827, 5.594], [5.808, 9.859, 11.666], [7.304, 8.705, 6.222], [3.322, 2.375, 11.294], [1.056, 5.899, 9.505], [1.797, 8.384, 12.255], [8.826, 10.272, 9.834], [5.682, 5.622, 9.732], [4.369, 7.042, 11.295], [0.916, 3.994, 12.086], [7.601, 5.665, 6.304], [6.919, 4.729, 9.058], [8.665, 9.878, 11.398], [4.751, 9.506, 12.822], [7.612, 5.646, 7.927], [2.464, 3.65, 11.781], [9.173, 5.46, 5.858], [9.686, 8.649, 11.848], [2.057, 3.175, 7.846], [10.387, 9.056, 6.265], [0.839, 9.872, 10.258], [5.102, 0.3, 6.25], [7.478, 4.704, 11.905], [5.566, 8.991, 8.6], [0.572, 4.907, 10.747], [9.968, 1.472, 13.104], [5.958, 2.409, 12.244], [7.103, 7.134, 5.768], [5.961, 5.199, 12.312], [1.957, 2.213, 5.432], [0.704, 8.497, 11.134], [1.336, 4.87, 5.948], [5.534, 9.542, 10.113], [8.545, 5.689, 12.514], [10.451, 2.695, 12.13], [0.607, 7.356, 10.017], [2.795, 1.742, 9.882], [4.857, 2.894, 11.143], [4.924, 2.723, 18.188], [10.09, 7.064, 17.806], [8.399, 6.968, 20.042], [1.388, 7.207, 22.074], [3.031, 6.797, 17.778], [0.185, 4.386, 16.448], [8.388, 5.841, 23.549], [10.138, 4.542, 23.178], [4.89, 1.958, 22.076], [4.89, 5.838, 23.546], [10.162, 6.026, 19.528], [8.538, 9.713, 19.083], [1.532, 2.925, 18.146], [8.877, 5.402, 16.581], [6.636, 9.791, 23.176], [6.641, 4.545, 23.176], [7.74, 8.984, 15.245], [6.684, 0.081, 19.4], [6.637, 8.318, 21.784], [1.243, 9.732, 19.474], [1.387, 1.956, 22.078], [1.122, 4.591, 19.263], [1.387, 8.647, 23.599], [8.386, 0.589, 23.553], [4.714, 8.246, 18.102], [10.114, 0.386, 19.38], [10.136, 9.792, 23.176], [3.139, 3.068, 21.792], [10.138, 3.068, 21.79], [8.385, 8.648, 23.596], [4.892, 3.398, 23.603], [4.835, 9.592, 19.706], [7.318, 6.587, 17.52], [4.949, 6.703, 19.629], [8.825, 4.756, 18.739], [4.885, 0.589, 23.548], [10.138, 8.318, 21.786], [3.138, 8.319, 21.786], [0.676, 0.403, 13.377], [8.388, 7.206, 22.071], [2.946, 5.706, 19.445], [1.428, 7.081, 19.899], [4.887, 7.206, 22.072], [3.139, 4.542, 23.178], [1.456, 1.817, 19.893], [1.389, 5.837, 23.547], [4.759, 7.893, 16.08], [6.88, 5.83, 19.317], [10.382, 9.721, 17.115], [10.265, 1.859, 17.9], [1.26, 8.36, 17.712], [2.646, 10.448, 14.987], [8.389, 3.399, 23.603], [6.478, 9.155, 17.842], [10.135, 5.789, 21.591], [5.619, 0.527, 15.263], [8.388, 1.956, 22.078], [3.414, 4.027, 18.546], [1.388, 3.396, 23.606], [3.131, 0.54, 21.592], [6.326, 3.986, 18.913], [3.138, 5.791, 21.592], [10.134, 0.54, 21.593], [3.092, 0.252, 19.462], [4.888, 8.646, 23.6], [6.635, 0.54, 21.592], [3.152, 6.76, 15.527], [4.827, 1.62, 19.933], [1.385, 0.588, 23.55], [6.64, 5.79, 21.589], [6.641, 3.069, 21.789], [3.137, 9.794, 23.177], [5.42, 2.605, 13.745], [3.789, 1.731, 14.895], [8.32, 8.53, 17.098], [8.234, 2.802, 18.218], [1.696, 2.535, 15.652], [3.099, 9.388, 17.875], [6.208, 7.433, 13.489], [9.451, 1.763, 14.612], [2.603, 4.877, 15.685], [3.075, 1.574, 17.878], [1.614, 7.906, 15.798], [2.586, 10.004, 13.076], [0.597, 0.606, 15.554], [6.682, 2.24, 15.314], [8.334, 7.526, 13.501], [6.619, 1.427, 17.897], [9.065, 6.698, 15.239], [8.393, 1.621, 19.989], [7.858, 3.698, 16.264], [5.802, 9.118, 14.812]]}, "structure_after_r2SCAN": {"cell_angstrom": [10.5, 10.5, 29.0], "elements": "O O O O O O O O O O Si O O Si O Si O Si Si Si O O Si O Si Si O O O O O O O O O Si Si Si Si O O O O Si Si Si Si O O O O O O Si O Si Si Si O Si Si O O O Si O O O O O O O Hf O O Hf O O O Hf Hf O Hf O Hf Hf Hf Hf O Hf O O Hf O O O Hf Hf Hf O O O O O O O O O O O O Hf Hf O Hf Hf O O O Hf O O Hf O O O O O Hf O O O O O O Hf O O Hf O O O O Hf O Lu Sc Lu O O O O O O O Sc Lu Sc Lu O O O O Sc", "tags": "00000010100110011001011100111000000101111111001101010010101110101011111111121122221111221121212211222221111222121122121111112121212212212211222211111111111111111111", "positions_angstrom": [[5.554, 1.892, 6.37], [6.562, 4.452, 5.862], [10.26, 9.547, 7.808], [0.335, 1.472, 8.926], [4.855, 10.169, 7.735], [3.696, 0.195, 5.394], [7.512, 3.032, 12.366], [0.95, 10.071, 5.481], [8.925, 0.662, 12.235], [6.982, 8.707, 7.836], [5.445, 3.518, 6.664], [4.071, 6.108, 13.61], [6.311, 0.865, 11.755], [2.313, 3.588, 6.298], [0.058, 5.784, 8.073], [4.335, 6.465, 9.742], [1.116, 4.473, 13.584], [0.138, 5.9, 6.459], [1.889, 1.726, 8.53], [5.258, 6.42, 12.589], [4.656, 7.613, 8.64], [2.78, 5.899, 9.368], [1.487, 4.048, 15.115], [7.887, 4.299, 10.237], [2.177, 0.62, 5.854], [10.296, 10.442, 9.136], [5.414, 2.944, 16.019], [3.385, 1.271, 12.428], [7.357, 9.109, 11.829], [8.821, 9.131, 5.777], [3.919, 3.954, 6.207], [5.776, 3.847, 8.254], [0.394, 7.495, 6.109], [2.238, 0.575, 7.463], [6.264, 9.827, 5.594], [5.866, 9.834, 11.639], [7.304, 8.705, 6.222], [3.414, 2.313, 11.194], [1.094, 5.89, 9.461], [1.876, 8.368, 12.192], [8.825, 10.272, 9.811], [5.718, 5.633, 9.717], [4.45, 7.009, 11.278], [1.027, 3.972, 11.997], [7.601, 5.665, 6.304], [6.919, 4.729, 9.058], [8.715, 9.865, 11.368], [4.845, 9.445, 12.81], [7.612, 5.646, 7.927], [2.547, 3.59, 11.632], [9.173, 5.46, 5.858], [9.749, 8.633, 11.787], [2.057, 3.175, 7.846], [10.387, 9.056, 6.265], [0.864, 9.877, 10.23], [5.102, 0.3, 6.25], [7.648, 4.589, 11.853], [5.566, 8.991, 8.6], [0.626, 4.888, 10.692], [10.066, 1.448, 13.046], [6.001, 2.394, 12.11], [7.103, 7.134, 5.768], [6.144, 5.116, 12.179], [1.957, 2.213, 5.432], [0.777, 8.492, 11.085], [1.336, 4.87, 5.948], [5.549, 9.533, 10.106], [8.743, 5.516, 12.506], [10.522, 2.705, 12.107], [0.663, 7.348, 9.982], [2.847, 1.657, 9.823], [4.946, 2.845, 10.965], [5.424, 2.599, 17.922], [10.49, 6.939, 17.55], [8.85, 6.79, 19.754], [1.852, 7.032, 21.764], [3.503, 6.65, 17.554], [0.317, 4.286, 16.205], [8.852, 5.666, 23.24], [10.602, 4.367, 22.869], [5.354, 1.783, 21.767], [5.354, 5.663, 23.236], [10.589, 5.847, 19.205], [8.925, 9.536, 18.907], [2.038, 2.778, 17.866], [9.1, 5.364, 16.331], [7.1, 9.615, 22.866], [7.105, 4.37, 22.867], [8.043, 9.002, 14.937], [7.115, -0.043, 19.091], [7.1, 8.143, 21.474], [1.685, 9.606, 19.209], [1.851, 1.781, 21.768], [1.561, 4.448, 18.921], [1.851, 8.472, 23.289], [8.85, 0.414, 23.244], [5.204, 8.084, 17.847], [10.514, 0.206, 19.067], [10.6, 9.617, 22.867], [3.603, 2.892, 21.483], [10.602, 2.893, 21.481], [8.849, 8.472, 23.286], [5.355, 3.223, 23.294], [5.31, 9.424, 19.436], [7.584, 6.525, 17.316], [5.387, 6.55, 19.403], [9.194, 4.633, 18.411], [5.348, 0.414, 23.239], [10.602, 8.142, 21.477], [3.602, 8.144, 21.477], [0.791, 0.406, 13.285], [8.851, 7.031, 21.762], [3.385, 5.538, 19.175], [1.853, 6.928, 19.591], [5.351, 7.031, 21.762], [3.603, 4.367, 22.869], [1.944, 1.667, 19.576], [1.853, 5.662, 23.237], [5.092, 7.802, 15.829], [7.3, 5.658, 19.093], [10.716, 9.575, 16.97], [10.738, 1.682, 17.57], [1.668, 8.221, 17.528], [2.781, 10.423, 14.92], [8.853, 3.224, 23.294], [6.884, 9.112, 17.478], [10.599, 5.614, 21.282], [5.933, 0.553, 15.006], [8.852, 1.78, 21.769], [3.877, 3.825, 18.397], [1.851, 3.221, 23.297], [3.594, 0.365, 21.282], [6.793, 3.818, 18.683], [3.602, 5.616, 21.283], [10.598, 0.365, 21.284], [3.562, 0.103, 19.147], [5.352, 8.471, 23.29], [7.099, 0.365, 21.283], [3.49, 6.61, 15.396], [5.288, 1.435, 19.635], [1.849, 0.412, 23.241], [7.104, 5.615, 21.279], [7.105, 2.894, 21.48], [3.6, 9.618, 22.867], [5.423, 2.674, 13.57], [4.056, 1.652, 14.869], [8.718, 8.416, 16.731], [8.73, 2.652, 17.798], [1.933, 2.484, 15.49], [3.551, 9.204, 17.651], [6.366, 7.339, 13.364], [9.516, 1.718, 14.55], [2.788, 4.77, 15.716], [3.57, 1.419, 17.516], [1.989, 7.789, 15.613], [2.706, 9.974, 13.022], [0.783, 0.58, 15.465], [6.991, 2.296, 14.897], [8.494, 7.459, 13.336], [7.085, 1.316, 17.59], [9.317, 6.836, 15.145], [8.879, 1.525, 19.648], [8.073, 3.716, 15.959], [6.082, 9.127, 14.651]]}, "run_times": ["melt and quench of 2 cells with the learned potential PET-MAD, 64 runs (164 atoms): 2,068 to 5,318 s each on 4 vCPUs (AMD EPYC, Intel Xeon).", "r²SCAN relaxation, 128 runs (164 atoms): 130 to 958 s each on 16 vCPUs (AMD EPYC, Intel Xeon).", "HSE06 single point, 4 runs (164 atoms): 495 to 709 s each on 16 vCPUs (AMD EPYC)."]}